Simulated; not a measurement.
{"formula": "FeRuP", "space_group": "P4/nmm", "property": "relaxed structure and formation energy", "method": {"name": "r²SCAN", "program": "dft", "known_error": "On magnetic metals in our tests, it missed measured formation enthalpies by 0.08 eV per atom and volumes by 2% on average. Its competing phases and elements may have used any of our builds. Put on one zero, their energies agreed within 0.13 meV per atom in nine of ten, but about one magnetic run in fifty ended in another state."}, "notes": ["A learned potential took the relaxation's first steps, and DFT finished it. No distortion of lower symmetry was looked for, except any that an order of spins or orbitals brings, so the crystal may be unstable against one.", "The hull is built from a list of measured and predicted phases of these elements, in the same method. Most of those were relaxed by a learned potential and then loosely by DFT, which in a few left the potential's cell as it was.", "In our tests the cohesive energies of 22 transition metals missed by 0.4 eV per atom on average, and a compound carries its elements' errors in proportion.", "The states at the Fermi level are averaged over about 0.1 eV.", "r²SCAN puts the magnetic metals Cr, Fe and Co too low in energy beside many of their compounds, so one that has been made can seem unstable, most of all where that element is among its competing phases. In our tests, the formation energies of CoSb, Co₂P, Zr₂Co, HfCo₂, FeGe, FeSi and Cr₃Si lay about 0.1 to 0.2 eV per atom above measured ones, but those of Pt's alloys with Cr or Fe (CrPt₃, FePt, FePt₃ and Fe₃Pt) lay about as far below.", "In square sheets of Fe in tetrahedra, r²SCAN gives moments that are too large, and often a gap. Real crystals with such sheets are mostly metals, with smaller moments or, as in FeSe and LiFeAs, no magnetic order.", "r²SCAN can give a metal moments that are too large, or that the real one lacks, and can choose the wrong order."], "values": {"formation_energy_eV_per_atom": -0.412, "energy_above_hull_meV_per_atom": 14, "cohesive_energy_eV_per_atom": 5.19, "band_gap_eV": 0.0, "states_at_fermi_level_per_eV_per_atom": 0.3, "unenhanced_sommerfeld_coefficient_mJ_per_K2_per_mol_of_atoms": 0.7, "density_g_per_cm3": 8.48, "volume_Å3_per_atom": 12.26, "magnetic_order": "antiferromagnetic", "kind_of_order_is_decided_in_this_method": true, "net_moment_μB_per_formula_unit": 0.0, "dimensions_of_bonding": 3, "is_polar": false, "nearest_neighbours_Å": {"Ru–P": 2.26, "Fe–P": 2.4}, "neighbours": {"Fe": "4 P at 2.40 Å, 4 Fe at 2.46 Å and 4 Ru at 2.78 Å [FeP₄ tetrahedron, angles 93 to 118°]", "Ru": "5 P (1 at 2.26 and 4 at 2.52 Å), 4 Fe at 2.78 Å and 4 Ru at 3.02 Å", "P": "5 Ru (1 at 2.26 and 4 at 2.52 Å) and 4 Fe at 2.40 Å"}, "lowest_mixture_of_other_formulas": [{"formula": "Ru3P2", "space_group": "P-3m1", "share_of_atoms": 0.556, "formation_energy_eV_per_atom": -0.557, "structure_is_from": "Alexandria"}, {"formula": "Fe3P", "space_group": "I-4", "share_of_atoms": 0.444, "formation_energy_eV_per_atom": -0.264, "structure_is_from": "the Materials Project"}], "energy_above_that_mixture_meV_per_atom": 14}, "structure": {"origin_choice": 2, "cell": {"a": 3.481, "c": 6.068}, "sites": [["Fe", "2a", 0.75, 0.25, 0], ["Ru", "2c", 0.25, 0.25, 0.3562], ["P", "2c", 0.25, 0.25, 0.7289]], "relaxed_in": "r²SCAN", "before_relaxation": {"source": "a calculated one from the Alexandria database", "space_group": "P4/nmm", "origin_choice": 2, "cell": {"a": 3.572, "c": 5.665}, "sites": [["Fe", "2a", 0.75, 0.25, 0], ["Ru", "2c", 0.25, 0.25, 0.3594], ["P", "2c", 0.25, 0.25, 0.7597]]}}, "notes_on_the_results": {"notes": ["Through its 4 P, Fe shares edges with 4 Fe and 4 Ru, and corners with 4 Fe (Fe–P–Fe 93°) and 12 Ru. Through its 5 P, Ru shares edges with 4 Fe and 8 Ru, and corners with 12 Fe and 4 Ru (Ru–P–Ru 156°).", "The formation energy is relative to ferromagnetic bcc Fe, hcp Ru and black P (measured enthalpies usually start from red P or else from white P, which lies higher).", "Another structure of this formula, one from OQMD in space group Pnma, lies 19 meV per atom above the crystal.", "Its electrons could fill whole bands, but these overlap the next by at least 0.95 eV."]}, "run_times": {"relaxation_and_ground_state": ["The learned potential PET-OMat, first guess at the structure, which DFT may not use (6 atoms): 9 s on 4 vCPUs (Intel Xeon).", "r²SCAN single point, 10 runs: from 3 s (6 atoms, 576 k-points, light settings) to 12 s (12 atoms, 288 k-points, spin-polarised, light settings) on 4 vCPUs (AMD EPYC), summing to 67 s.", "r²SCAN single point, 6 runs (spin-polarised): from 8 s (24 atoms, 144 k-points, light settings) to 17 s (24 atoms, 288 k-points) on 16 vCPUs, summing to 69 s.", "r²SCAN relaxation, 4 runs (6 atoms): from 5 s (512 k-points, 2 steps) to 16 s (512 k-points, spin-polarised, 12 steps) on 4 vCPUs (AMD EPYC), summing to 35 s.", "r²SCAN relaxation, 3 runs (spin-polarised): from 8 s (12 atoms, 256 k-points, 6 steps) to 41 s (24 atoms, 288 k-points, 4 steps) on 16 vCPUs (Intel Xeon), summing to 77 s.", "r²SCAN single point with band energies (12 atoms, 588 k-points, bands at 156 k-points, spin-polarised): 26 s on 16 vCPUs (Intel Xeon).", "Together these used 53 vCPU-minutes."]}}